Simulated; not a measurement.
{"material": "amorphous Ti₀.₉Hf₀.₁O₂ on GaN", "family": "amorphous insulators on GaN and silicon carbide", "design": {"channel": "GaN", "host": "Ti", "guest": "Hf", "share": 0.1, "nitrogen": 0}, "what": "one cell of amorphous Ti₀.₉Hf₀.₁O₂", "formula": "Hf3Ti31O68", "method": "Quenched from the melt with the learned potential PET-MAD, which also gave the vibrations, and relaxed with its cell in r²SCAN (our DFT code). The gap with vibrations is from one snapshot, so its difference from the gap at rest is noisy. A gap is at Γ. It passes over one filled level for every 20 anions, and up to as many empty ones that are spread over fewer than ten atoms. The number of empty levels that are passed over is 0 in r²SCAN, 0 in HSE06, and in dielectric-dependent PBE0 0 at rest and 1 in the snapshot. So those four gaps may not all end on the same level. With no empty level passed over in each, and the same filled ones, the gaps would be 3.39, 4.58, 5.28 and 4.84 eV. Our DFT code is version 0.2.0, and VASP is version 6.6.1, in our patched build r10. PET-MAD gives forces in two ways, as the gradient of its energy and by a quicker direct prediction, which needn't agree with it. This cell was quenched with the gradient, and the glasses in the method's own check against measurements with the direct forces. The optical permittivity is from r²SCAN in VASP.", "check_against_measurements": {"summary": "Barriers for holes were compared with 18 photoemission values from three groups, mostly of simple oxides on GaN. A change of insulator within one group's values was 0.63 eV off, against 1.03 eV for predicting no change, but among the metal oxides alone it was hardly better than predicting no change. Barriers for electrons failed the same check (1.6 eV off, no better than no change), and oxynitrides, the interface's own dipole and the other properties are unchecked.", "properties": {"barrier for holes": {"bar": "missed, with an error in a change of 0.63 eV, where 0.5 was allowed and predicting no change gives 1.03", "least_change_taken_as_resolved": "0.65 eV"}}, "failed": {"barrier for electrons": "an error in a change of 1.63 eV, against a bar of 0.50 and 1.60 for predicting no change"}}, "known_limit": "Against 12 measured cases on GaN and SiC, ten of this method's conduction edges were within about 0.8 eV, as often high as low. MgO's was about 3 eV too low, and that of an oxide of Al and Ti 1.5 eV too high. So a change in the barrier for electrons between insulators was no better than predicting none.", "caveats": ["By our own rule, a cell is partly crystallised if its cations' strongest Bragg peak is over half a perfect crystal's. Glassy ones have 0.15 to 0.4 of it, and some lie between.", "The hybrid's gaps of these glasses can miss those of real films by about 2 eV either way. Silica's is 9.9 eV against a measured 8.9 (Afanas'ev and Stesmans, 2000), and MgO's barriers on GaN are 2.3 eV for holes and 0.1 for electrons, against a measured 1.2 and 2.8 (Supardan and colleagues, 2019)."], "quench_ps": 14.4, "partly_crystallised": false, "density_g_cm3": 3.487, "optical_permittivity_zz": 4.104, "gap_ev": {"r2scan": 3.386, "hse06": 4.577, "dielectric_dependent_pbe0": 5.282, "dielectric_dependent_pbe0_with_vibrations": 5.045}, "cations": {"Hf": {"anions_around": 5.667, "median_bond_angstrom": 2.083}, "Ti": {"anions_around": 4.839, "median_bond_angstrom": 1.842}}, "largest_force_left_ev_angstrom": 0.025, "structure_from_learned_potential": {"lattice_angstrom": [[11.443, 0.0, 0.0], [0.0, 11.443, 0.0], [0.0, 0.0, 11.443]], "sites_fractional": [["O", 0.5242, 0.5996, 0.9634], ["O", 0.573, 0.7707, 0.7845], ["O", 0.5857, 0.1792, 0.6881], ["O", 0.0968, 0.3685, 0.0636], ["Ti", 0.7149, 0.8263, 0.1824], ["Ti", 0.0125, 0.7514, 0.5876], ["O", 0.7067, 0.5676, 0.4332], ["Ti", 0.25, 0.1696, 0.7136], ["O", 0.9323, 0.6269, 0.4788], ["O", 0.0339, 0.9041, 0.6546], ["Ti", 0.4426, 0.9996, 0.3059], ["O", 0.2144, 0.2651, 0.4451], ["Ti", 0.6676, 0.3617, 0.6861], ["O", 0.6921, 0.1475, 0.8834], ["O", 0.0847, 0.1776, 0.689], ["Ti", 0.8302, 0.596, 0.0953], ["Ti", 0.261, 0.7507, 0.0481], ["Ti", 0.4836, 0.0859, 0.5866], ["O", 0.2333, 0.1404, 0.0385], ["Ti", 0.5567, 0.9968, 0.0908], ["O", 0.4959, 0.9401, 0.6363], ["Ti", 0.9943, 0.8621, 0.0521], ["O", 0.1583, 0.7209, 0.5409], ["Hf", 0.9722, 0.4724, 0.3954], ["O", 0.8875, 0.1179, 0.5606], ["O", 0.9893, 0.3721, 0.5437], ["O", 0.7781, 0.7664, 0.3124], ["O", 0.3811, 0.1574, 0.8217], ["O", 0.6153, 0.8555, 0.0201], ["O", 0.3023, 0.3095, 0.2111], ["O", 0.733, 0.9938, 0.1409], ["O", 0.5339, 0.1271, 0.2033], ["O", 0.8881, 0.5288, 0.2296], ["Ti", 0.5875, 0.4626, 0.4013], ["O", 0.6023, 0.3911, 0.5448], ["O", 0.8254, 0.2322, 0.144], ["O", 0.9723, 0.0104, 0.099], ["O", 0.8052, 0.2692, 0.7014], ["O", 0.3919, 0.8662, 0.3786], ["O", 0.7528, 0.4621, 0.0704], ["Ti", 0.5112, 0.6158, 0.1515], ["Ti", 0.2933, 0.6371, 0.5661], ["Ti", 0.796, 0.373, 0.2085], ["Hf", 0.3275, 0.027, 0.9491], ["O", 0.4367, 0.6926, 0.5259], ["O", 0.389, 0.7088, 0.1392], ["O", 0.8736, 0.0351, 0.3341], ["Ti", 0.5056, 0.761, 0.4009], ["O", 0.9561, 0.5814, 0.9971], ["Ti", 0.2662, 0.3931, 0.3745], ["Ti", 0.7662, 0.107, 0.751], ["O", 0.5124, 0.0764, 0.4336], ["O", 0.283, 0.5037, 0.4882], ["O", 0.7537, 0.4893, 0.7159], ["O", 0.6673, 0.6708, 0.1271], ["O", 0.4772, 0.4617, 0.1251], ["O", 0.9084, 0.0756, 0.8061], ["O", 0.2728, 0.3277, 0.6973], ["Ti", 0.1739, 0.2491, 0.1321], ["Ti", 0.938, 0.9949, 0.4712], ["O", 0.7651, 0.6728, 0.8941], ["O", 0.1273, 0.4543, 0.3224], ["O", 0.6415, 0.3708, 0.275], ["Hf", 0.4833, 0.2957, 0.203], ["O", 0.2068, 0.6109, 0.9952], ["O", 0.9731, 0.6638, 0.7151], ["O", 0.3248, 0.1106, 0.5906], ["O", 0.3033, 0.8535, 0.9394], ["Ti", 0.8587, 0.0817, 0.1833], ["Ti", 0.044, 0.9891, 0.785], ["O", 0.5675, 0.3676, 0.8194], ["O", 0.8664, 0.3465, 0.3477], ["O", 0.3463, 0.428, 0.9117], ["O", 0.722, 0.9622, 0.6935], ["O", 0.8988, 0.8399, 0.4948], ["O", 0.4057, 0.9659, 0.123], ["Ti", 0.6261, 0.8463, 0.6534], ["O", 0.3042, 0.0747, 0.305], ["O", 0.6346, 0.8085, 0.4857], ["Ti", 0.6185, 0.7272, 0.9265], ["O", 0.5746, 0.8787, 0.2525], ["Ti", 0.2538, 0.4551, 0.7829], ["O", 0.0871, 0.1797, 0.2467], ["O", 0.1987, 0.0372, 0.8174], ["O", 0.8632, 0.7796, 0.0985], ["O", 0.5189, 0.6125, 0.3165], ["O", 0.4413, 0.3856, 0.3594], ["Ti", 0.1748, 0.1291, 0.3705], ["Ti", 0.5405, 0.1965, 0.8651], ["Ti", 0.7829, 0.7068, 0.4592], ["Ti", 0.9554, 0.2471, 0.6272], ["O", 0.1306, 0.8112, 0.1168], ["Ti", 0.8209, 0.6299, 0.749], ["O", 0.7545, 0.7194, 0.6385], ["O", 0.0909, 0.0194, 0.4455], ["O", 0.1033, 0.4557, 0.83], ["O", 0.296, 0.5913, 0.716], ["O", 0.0205, 0.8792, 0.8971], ["Ti", 0.0897, 0.5044, 0.9807], ["O", 0.5075, 0.0507, 0.9482], ["Ti", 0.4926, 0.4365, 0.9551], ["O", 0.5113, 0.2793, 0.0147]]}, "structure_after_r2scan": {"lattice_angstrom": [[11.357, -0.073, -0.046], [-0.073, 11.324, -0.09], [-0.046, -0.09, 11.507]], "sites_fractional": [["O", 0.5209, 0.5999, 0.9647], ["O", 0.5678, 0.7713, 0.7807], ["O", 0.5904, 0.1835, 0.6857], ["O", 0.0935, 0.3655, 0.0601], ["Ti", 0.7142, 0.8239, 0.1853], ["Ti", 0.0153, 0.7486, 0.5901], ["O", 0.7094, 0.57, 0.4267], ["Ti", 0.252, 0.1723, 0.7103], ["O", 0.9349, 0.6315, 0.4756], ["O", 0.0374, 0.8986, 0.6643], ["Ti", 0.4405, 0.9996, 0.3074], ["O", 0.2143, 0.2699, 0.446], ["Ti", 0.667, 0.3593, 0.6862], ["O", 0.6968, 0.144, 0.8783], ["O", 0.0915, 0.2002, 0.6821], ["Ti", 0.8239, 0.5898, 0.084], ["Ti", 0.2552, 0.7469, 0.0436], ["Ti", 0.4838, 0.0897, 0.5862], ["O", 0.2344, 0.1389, 0.0392], ["Ti", 0.5545, 0.9958, 0.0927], ["O", 0.4975, 0.943, 0.6335], ["Ti", 0.994, 0.8567, 0.0605], ["O", 0.1637, 0.7219, 0.5472], ["Hf", 0.9695, 0.4778, 0.3869], ["O", 0.8831, 0.1197, 0.5733], ["O", 0.9853, 0.3805, 0.5357], ["O", 0.7847, 0.7742, 0.3145], ["O", 0.3866, 0.1506, 0.8175], ["O", 0.6112, 0.8508, 0.024], ["O", 0.2993, 0.3107, 0.2112], ["O", 0.7323, 0.9921, 0.1446], ["O", 0.5325, 0.1261, 0.2064], ["O", 0.8875, 0.5277, 0.2184], ["Ti", 0.5885, 0.4618, 0.4021], ["O", 0.6056, 0.3898, 0.5433], ["O", 0.8258, 0.2304, 0.1366], ["O", 0.9742, 0.0077, 0.1061], ["O", 0.8107, 0.2763, 0.7081], ["O", 0.3888, 0.8656, 0.3798], ["O", 0.7378, 0.4569, 0.0662], ["Ti", 0.5074, 0.6177, 0.1531], ["Ti", 0.3004, 0.641, 0.5737], ["Ti", 0.7926, 0.3716, 0.2029], ["Hf", 0.327, 0.0265, 0.947], ["O", 0.4447, 0.6979, 0.5331], ["O", 0.3814, 0.7069, 0.136], ["O", 0.8692, 0.0453, 0.3385], ["Ti", 0.5049, 0.7626, 0.4013], ["O", 0.9446, 0.5647, 0.9795], ["Ti", 0.2662, 0.3983, 0.3744], ["Ti", 0.7777, 0.1073, 0.7479], ["O", 0.5136, 0.0777, 0.4342], ["O", 0.2873, 0.5081, 0.4911], ["O", 0.7513, 0.493, 0.7161], ["O", 0.6666, 0.6665, 0.1344], ["O", 0.4745, 0.4618, 0.126], ["O", 0.9179, 0.0758, 0.8111], ["O", 0.2952, 0.3291, 0.6958], ["Ti", 0.1712, 0.2486, 0.1314], ["Ti", 0.9329, 0.0022, 0.4741], ["O", 0.7606, 0.6741, 0.8968], ["O", 0.1273, 0.4592, 0.3212], ["O", 0.6398, 0.3689, 0.2742], ["Hf", 0.4811, 0.2956, 0.2021], ["O", 0.1978, 0.6077, 0.9832], ["O", 0.9744, 0.6593, 0.7148], ["O", 0.3227, 0.1085, 0.5874], ["O", 0.2947, 0.8528, 0.9366], ["Ti", 0.8597, 0.083, 0.1859], ["Ti", 0.0443, 0.9768, 0.7981], ["O", 0.5708, 0.3663, 0.8225], ["O", 0.8648, 0.3464, 0.3404], ["O", 0.3468, 0.423, 0.9156], ["O", 0.7262, 0.9615, 0.6932], ["O", 0.9022, 0.8453, 0.4991], ["O", 0.4033, 0.9629, 0.1224], ["Ti", 0.6258, 0.8459, 0.6512], ["O", 0.3023, 0.0757, 0.3061], ["O", 0.6389, 0.8129, 0.4846], ["Ti", 0.6122, 0.728, 0.9213], ["O", 0.5731, 0.873, 0.2566], ["Ti", 0.262, 0.454, 0.7831], ["O", 0.0838, 0.181, 0.2472], ["O", 0.1942, 0.0432, 0.8174], ["O", 0.8621, 0.7722, 0.0995], ["O", 0.5127, 0.6137, 0.3175], ["O", 0.4408, 0.3857, 0.3593], ["Ti", 0.1724, 0.1329, 0.3707], ["Ti", 0.5457, 0.194, 0.8647], ["Ti", 0.7848, 0.7135, 0.459], ["Ti", 0.9576, 0.2601, 0.6266], ["O", 0.1302, 0.8037, 0.1237], ["Ti", 0.8203, 0.6333, 0.7513], ["O", 0.7573, 0.7218, 0.6388], ["O", 0.0873, 0.0278, 0.4523], ["O", 0.1074, 0.4406, 0.8205], ["O", 0.3062, 0.5938, 0.7219], ["O", 0.0187, 0.8651, 0.906], ["Ti", 0.0835, 0.4947, 0.968], ["O", 0.5093, 0.0492, 0.9509], ["Ti", 0.4954, 0.4337, 0.9578], ["O", 0.515, 0.2767, 0.016]]}, "run_times": ["r²SCAN and HSE06 on the channel's crystal in our DFT code (4 atoms): 11 s on 16 vCPUs (Intel Xeon).", "melt and quench of the insulator on the channel with PET-MAD, 10 runs (288 atoms): 670 to 1,831 s each on 16 vCPUs (AMD EPYC, Intel Xeon).", "r²SCAN relaxation of the stack in our DFT code, 10 runs (378 atoms): 423 to 1,673 s each on 16 vCPUs (Intel Xeon).", "melt, quench and vibrations of the glass with PET-MAD, on its energy's gradient, 6 runs (102 atoms): 3,449 to 3,551 s each on 4 vCPUs (AMD EPYC).", "r²SCAN relaxation of the glass in our DFT code, 6 runs (102 atoms): 128 to 396 s each on 16 vCPUs (AMD EPYC, Intel Xeon).", "levels of the glass in our DFT code, once with HSE06 and twice with dielectric-dependent PBE0, 6 runs (102 atoms): 291 to 776 s each on 16 vCPUs (AMD EPYC, Intel Xeon)."]}